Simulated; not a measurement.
{"formula": "Mg3HgO4", "space_group": "Cmmm", "property": "point defect", "of": {"defect": "La on Hg's site"}, "method": {"name": "HSE06 supercell at one k-point, with the atoms held where r²SCAN left them after a search in PBEsol, and corrected for its size", "program": "VASP 6.6.1, with our DFT code for the band gap and the permittivities, and pydefect 0.10.1 for the correction", "known_error": "Twenty donors' levels were 0.13 eV from measured ones on average, but the eight deeper than 0.1 eV were 0.3 off and the worst 1.2."}, "notes": ["Charges from +1 to −1 were calculated, in a supercell of 96 atoms whose images lie 10.8 Å apart. There, at one mean-value k-point, away from Γ, VASP relaxed ten defect structures with PBEsol, and then, with r²SCAN, the best at each charge that the defect held. A relaxation stops, often at its first step in the second functional, once it is predicted to gain under 4 meV more in the first or 8 meV in the second, and that gain is counted. One that runs out of steps may have up to 50 meV left. The size correction (after Kumagai and Oba) uses a static permittivity of 18 to 22 by axis.", "Only the nearest neighbours are listed, so longer bonds may be left out.", "A shallow level's depth isn't the hybrid's own, since the model takes its mass and permittivity from the study in r²SCAN.", "The remaining notes are on the crystal's structure and ground state.", "The gap in r²SCAN is typically 20 to 30% too narrow, by our tests."], "caution": "Some of these results are doubtful; see the notes after them.", "values": {"host_band_gap_eV": 2.15, "stable_charges": [1, 0], "transition_levels": [{"charges": "+1/0", "above_valence_band_eV": 2.15, "below_conduction_band_eV": 0.0, "kind": "shallow donor"}]}, "structure": {"cell": {"a": 6.297, "b": 8.805, "c": 3.1}, "sites": [["Mg", "2a", 0, 0, 0], ["Mg", "4f", 0.25, 0.25, 0.5], ["Hg", "2b", 0.5, 0, 0], ["O", "4h", 0.2184, 0, 0.5], ["O", "4i", 0, 0.2371, 0]], "relaxed_in": "r²SCAN", "starting_structure": "a guess, made by putting other elements into a known structure and scaling its cell"}, "ground_state": {"method": "r²SCAN", "program": "our DFT code", "energy_above_hull_meV_per_atom": 171, "magnetic_order": "none"}, "notes_on_the_results": {"notes": ["VASP then ran HSE06 on two of the defect's structures and on the perfect cell, with the atoms held. Those are the states that were stable in r²SCAN or might become so, with any other spin that lay lowest in PBEsol but that neither of the two could hold, and the hybrid hasn't tested any other charge. The valence-band top is the perfect cell's highest level, moved by r²SCAN's step from its k-point to the true top, and the gap of 2.1 eV is HSE06's by our DFT code. These values leave out spin–orbit coupling, which narrows the ground state's gap by 0.05 eV.", "As the Fermi level rises through the gap, the defect's charge goes from +1 to 0. (+1/0) is shallow: no deeper state of its electron was found, and a hydrogen-like model with a calculated band mass of 0.27 free-electron masses binds it by under 0.01 eV. No negative state was found to be stable in the gap.", "Counting from the valence-band top, the study from r²SCAN's energies, in the same gap, has (+1/0) shallow, under 0.01 eV from the conduction-band bottom by a hydrogen-like model.", "At a charge of +1, it has 6 O at 2.34 Å, where Hg had 6 O at 2.31 to 2.35 Å.", "In HSE06 some of the charge is in a band at a charge of 0, so that state is left out.", "Where La has a partly filled d or f shell, its levels are less sure, since its structures and spins come from semilocal functionals, and a hybrid too can misplace such a shell. At a charge of −1 the extra electrons spread widely from each of the search's usual starting structures that settled in PBEsol, whose conduction band lies too low. So four distorted starting structures were relaxed again at a k-point where that band lies 0.81 eV higher. None gave a settled structure with those electrons localised in the gap. A DX centre isn't ruled out.", "These further numbers aren't settled. A state at a charge of 0 isn't counted, since some of the charge is in a band. If it is counted, then by HSE06's own states, at +1 and 0, (+1/0) lies 0.62 eV inside the conduction band. The energy of so spread an electron depends on the cell. At its one k-point, the perfect crystal's lowest empty level lies 0.74 eV above the conduction-band bottom, and the electron gains up to 0.13 eV by exchange with itself."]}, "run_times": {"this_property": ["Our DFT code, r²SCAN single point (8 atoms, 120 k-points): 4 s on 4 vCPUs (AMD EPYC).", "Our DFT code, HSE06 single point with band energies (8 atoms, 225 k-points, bands at 4 k-points): 50 s on 16 vCPUs (AMD EPYC).", "Our DFT code, r²SCAN single point with band energies (8 atoms, 250 k-points, bands at 4 k-points): 4 s on 4 vCPUs (AMD EPYC).", "Our DFT code, r²SCAN DFPT Γ-point phonons, permittivity and Born charges with their ground state (8 atoms, 180 k-points, further k-points of its own for the field's response): 21 s on 16 vCPUs (AMD EPYC).", "pydefect, finite-size charge corrections, 11 runs: 2 to 3 s each on 4 vCPUs, summing to 25 s.", "Its runs, timed or not, include those on the perfect crystal, and the semilocal search for the defect's structures."]}}